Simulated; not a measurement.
{"formula": "RbH", "space_group": "Fm-3m", "property": "electronic permittivity and Born charges", "method": {"name": "HSE06 perturbation theory, with the ions held, on the structure from r²SCAN+rVV10", "program": "dft", "known_error": "In our tests of HSE06 on 19 crystals without moments, the electronic permittivity was typically 2% from the measured one, and at worst 35% too low."}, "notes": ["The indices and the reflectance, at normal incidence, hold well below the gap and above the vibrations, and the polarisability is by Clausius and Mossotti's relation.", "The structure's stability wasn't tested in HSE06.", "The remaining notes are on the crystal's structure and ground state.", "The gap in r²SCAN+rVV10 is typically 20 to 30% too narrow, by our tests."], "caution": "The crystal's structure or ground state is in some doubt; see the notes after the results.", "values": {"electronic_permittivity": 2.65, "refractive_index": 1.63, "principal_refractive_indices": [1.627, 1.627, 1.627], "birefringence": 0.0, "reflectance_below_the_gap": 0.057, "electronic_polarisability_Å3_per_formula_unit": 4.45, "electronic_permittivity_tensor": [[2.65, 0, 0], [0, 2.65, 0], [0, 0, 2.65]], "born_charges_e": [{"site": "Rb", "mean": 1.03}, {"site": "H", "mean": -1.03}]}, "structure": {"cell": {"a": 5.948}, "sites": [["Rb", "4a", 0, 0, 0], ["H", "4b", 0.5, 0.5, 0.5]], "relaxed_in": "r²SCAN+rVV10", "starting_structure": "a measured one, of the deuterated compound, from the Crystallography Open Database"}, "ground_state": {"method": "r²SCAN+rVV10", "program": "dft", "energy_above_hull_meV_per_atom": 0, "magnetic_order": "none"}, "notes_on_the_results": {"notes": ["The remaining notes are on the crystal's structure and ground state.", "Learned potentials relaxed some other structures of this formula and put them higher, and DFT didn't calculate them, so one may still be lower."]}, "run_times": {"this_property": ["HSE06 single point (2 atoms, 4×4×4 k-mesh): 3 s on 16 vCPUs (AMD EPYC).", "HSE06 DFPT permittivity and Born charges with their ground state (2 atoms, 4×4×4 k-mesh, further k-points of its own for the field's response): 8 s on 16 vCPUs (AMD EPYC).", "Together these used 2.9 vCPU-minutes."]}}